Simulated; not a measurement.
{"formula": "Ag5CdCl12", "space_group": "P-1", "property": "electric field gradients and quadrupole couplings", "method": {"name": "r²SCAN+rVV10", "program": "dft", "known_error": "In our tests on 74 crystals, none a known magnet or with a U, 83 quadrupole couplings lay typically 10% from the measured ones, but small ones can be far off, and in four salts with nearly degenerate d orbitals Fe's Mössbauer splittings were mostly 1.6 to 3 times too large."}, "notes": ["The gradients are for atoms at rest. Vzz is the tensor's principal value of largest size. A coupling is the size of eQVzz/h, for the isotope's tabulated quadrupole moment Q (Stone, IAEA, INDC(NDS)-0833, 2021). A site's number counts its element's sites in the structure's order.", "The gradients are those of the magnetic state, whose order, uneven filling of the orbitals or slight distortion can give a site a gradient or an asymmetry that the structure's symmetry forbids. Where it makes a site's atoms differ, the largest is given. An NQR line leaves out the hyperfine field of that order, which would split it.", "The remaining notes are on the crystal's structure and ground state.", "Without a U, the gap in r²SCAN+rVV10 of a compound with moments on an open d shell can be several times too narrow.", "r²SCAN+rVV10 can choose the wrong magnetic order, or give one to a crystal that really has none."], "caution": "Some of these results are doubtful; see the notes after them.", "structure": {"cell": {"a": 6.458, "b": 6.444, "c": 11.622, "alpha": 85.48, "beta": 101.15, "gamma": 113.9}, "sites": [["Ag", "1a", 0, 0, 0], ["Ag", "2i", 0.1668, 0.3333, 0.5], ["Ag", "2i", 0.3331, 0.6683, 0.002], ["Cd", "1f", 0.5, 0, 0.5], ["Cl", "2i", 0.0031, 0.7105, 0.8736], ["Cl", "2i", 0.1094, 0.6511, 0.3811], ["Cl", "2i", 0.2383, 0.0404, 0.6294], ["Cl", "2i", 0.3339, 0.9572, 0.1283], ["Cl", "2i", 0.3316, 0.3787, 0.8749], ["Cl", "2i", 0.4152, 0.3084, 0.3707]], "relaxed_in": "r²SCAN+rVV10", "starting_structure": "a calculated one from the Alexandria database"}, "values": {"sites": {"Ag1": {"Vzz_1e21_V_per_m2": -6.58, "asymmetry": 0.29}, "Ag2": {"Vzz_1e21_V_per_m2": -7.31, "asymmetry": 0.05}, "Ag3": {"Vzz_1e21_V_per_m2": -5.73, "asymmetry": 0.37}, "Cd": {"Vzz_1e21_V_per_m2": 10.3, "asymmetry": 0.24}, "Cl1": {"Vzz_1e21_V_per_m2": -13.3, "asymmetry": 0.16, "Vzz_axis": "at 89° to its shortest bond (to Ag)", "isotope": "35Cl", "quadrupole_coupling_size_MHz": 26.3, "highest_NQR_line_MHz": 13.2}, "Cl2": {"Vzz_1e21_V_per_m2": -8.7, "asymmetry": 0.1, "Vzz_axis": "at 83° to its shortest bond (to Ag)", "isotope": "35Cl", "quadrupole_coupling_size_MHz": 17.2, "highest_NQR_line_MHz": 8.61}, "Cl3": {"Vzz_1e21_V_per_m2": 11.0, "asymmetry": 0.86, "Vzz_axis": "towards a neighbouring Ag", "isotope": "35Cl", "quadrupole_coupling_size_MHz": 21.7, "highest_NQR_line_MHz": 12.1}, "Cl4": {"Vzz_1e21_V_per_m2": -13.2, "asymmetry": 0.15, "Vzz_axis": "at 90° to its shortest bond (to Ag)", "isotope": "35Cl", "quadrupole_coupling_size_MHz": 26.1, "highest_NQR_line_MHz": 13.1}, "Cl5": {"Vzz_1e21_V_per_m2": -12.6, "asymmetry": 0.61, "Vzz_axis": "at 89° to its shortest bond (to Ag)", "isotope": "35Cl", "quadrupole_coupling_size_MHz": 25.0, "highest_NQR_line_MHz": 13.2}, "Cl6": {"Vzz_1e21_V_per_m2": 10.6, "asymmetry": 0.86, "Vzz_axis": "towards a neighbouring Ag", "isotope": "35Cl", "quadrupole_coupling_size_MHz": 21.0, "highest_NQR_line_MHz": 11.7}}}, "ground_state": {"method": "r²SCAN+rVV10", "program": "dft", "energy_above_hull_meV_per_atom": 16, "magnetic_order": "antiferromagnetic"}, "notes_on_the_results": {"notes": ["By Löwdin's projections, Cl1's p orbital along the axis of Vzz holds 1.96 electrons, and the two across it 1.74 each on average; Cl4's p orbital along the axis of Vzz holds 1.96 electrons, and the two across it 1.74 each on average; Cl5's p orbital along the axis of Vzz holds 1.95 electrons, and the two across it 1.75 each on average. These counts move charge from anions to cations, so they compare only between sites with like neighbours, and to about 0.03 electron. In our tests such counts followed large changes of a gradient, but not always those of about 10%.", "Where the asymmetry is near 1, Vzz's sign and axis say little.", "The remaining notes are on the crystal's structure and ground state.", "A non-collinear magnetic order, of which none was calculated, is likely to be lower."]}, "run_times": {"this_property": ["r²SCAN+rVV10 single point with electric field gradients (36 atoms, 54 k-points, spin-polarised): 1.8 min on 16 vCPUs (Intel Xeon).", "r²SCAN+rVV10 single point (36 atoms, 54 k-points, spin-polarised): 2.2 min on 16 vCPUs (Intel Xeon).", "Together these used 64 vCPU-minutes."]}}